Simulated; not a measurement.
{"formula": "BaMoOF4", "space_group": "Pbcm", "property": "band gap", "method": {"name": "HSE06, without phonons or spin–orbit coupling", "program": "dft", "known_error": "In our one test on a magnet of a 4d or 5d metal HSE06's gap was about 2 eV wider than the measured one, and in 44 magnetic insulators of 3d metals it missed by 0.7 eV on average."}, "notes": ["Those differ slightly, which adds to the error of any difference between the runs, and can by itself fail a check.", "An atomic sphere holds only a third to three quarters of a 4d or 5d ion's spin.", "The remaining notes are on the crystal's structure and ground state.", "The gap in r²SCAN+U may be too narrow, but a U on Mo or W can also open a gap in a crystal that is really a metal.", "r²SCAN+U can choose the wrong magnetic order, or give one to a crystal that really has none."], "caution": "The crystal's structure or ground state is in some doubt; see the notes after the results.", "values": {"band_gap_eV": 1.55, "gap_type": "direct", "valence_top_at": "Γ", "conduction_bottom_at": "Γ", "least_direct_gap_eV": 1.55, "sizes_of_the_largest_moments_within_atomic_spheres_μB": {"Mo": 1.08}}, "structure": {"cell": {"a": 5.198, "b": 14.048, "c": 5.72}, "sites": [["Ba", "4d", 0.2401, 0.0917, 0.25], ["Mo", "4d", 0.1889, 0.8246, 0.25], ["O", "4c", 0.9493, 0.25, 0], ["F", "4d", 0.1135, 0.4181, 0.25], ["F", "4d", 0.4817, 0.2509, 0.25], ["F", "8e", 0.3329, 0.5796, 0.5173]], "relaxed_in": "r²SCAN+U (U = 2.7 eV on Mo)", "starting_structure": "a guess, made by putting other elements into another crystal's structure, and relaxing or resizing it with learned potentials"}, "ground_state": {"method": "r²SCAN+U", "program": "dft", "energy_above_hull_meV_per_atom": 0, "band_gap_eV": 1.23, "magnetic_order": "ferromagnetic", "kind_of_order_is_decided_in_this_method": false}, "notes_on_the_results": {"notes": ["Both edges belong to the majority spin.", "The remaining notes are on the crystal's structure and ground state.", "The magnetic order is undecided, since the lowest states are too close to rank with confidence."]}, "run_times": {"this_property": ["HSE06 single point with band energies (28 atoms, 18 k-points, bands at 6 k-points, spin-polarised): 80 s on 16 vCPUs (AMD EPYC).", "PBEsol+U single point, 2 runs (28 atoms, 9 k-points, spin-polarised): 13 to 15 s each on 4 vCPUs (AMD EPYC).", "PBEsol+U search for the lowest filling of the orbitals (28 atoms, 9 k-points, spin-polarised, light settings): 3.5 min on 4 vCPUs (AMD EPYC).", "HSE06 single point with band energies (28 atoms, 18 k-points, bands at 6 k-points, spin-polarised): 8.0 min on 16 vCPUs (AMD EPYC).", "Together these used 2.7 vCPU-hours."]}}